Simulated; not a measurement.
{"formula": "Cs2Hf(BO3)2", "space_group": "R-3m", "property": "spin–orbit splittings at the band edges", "method": {"name": "r²SCAN with spin–orbit coupling", "program": "dft", "known_error": "In our tests on 11 semiconductors with no atom heavier than tellurium, r²SCAN's split-off energies were typically 5% under the measured ones (in Carrier and Wei, arXiv:cond-mat/0403409), while its gaps are usually too narrow, and its spin splittings have had only one test against measurement (Sakano et al., arXiv:1205.3005)."}, "notes": ["The bands, and so the gap, were made self-consistent with spin–orbit coupling, with no atom moved.", "The crystal has an inversion, which with time reversal keeps every level twofold, so no band's spins are split.", "The remaining notes are on the crystal's structure and ground state.", "The gap in r²SCAN+rVV10 is typically 20 to 30% too narrow, by our tests."], "caution": "The crystal's structure or ground state is in some doubt; see the notes after the results.", "structure": {"cell": {"a": 5.354, "c": 20.263}, "sites": [["Cs", "6c", 0, 0, 0.2119], ["Hf", "3a", 0, 0, 0], ["B", "6c", 0, 0, 0.3905], ["O", "18h", 0.1489, 0.8511, 0.608]], "relaxed_in": "r²SCAN+rVV10", "starting_structure": "a calculated one, made by putting other elements into a structure from the Materials Project or the Crystallography Open Database and relaxing it with the learned potential PET-OMat"}, "values": {"r²SCAN_gap_without_the_coupling_eV": 4.52, "r²SCAN_gap_with_the_coupling_eV": 4.52, "valence_top_at": "Γ", "conduction_bottom_at": "Γ", "valence_spin_splitting_meV": 0, "valence_spin_splitting_coefficient_α_eV_Å": 0, "conduction_spin_splitting_meV": 0, "conduction_spin_splitting_coefficient_α_eV_Å": 0}, "ground_state": {"method": "r²SCAN+rVV10", "program": "dft", "energy_above_hull_meV_per_atom": 0, "magnetic_order": "none"}, "notes_on_the_results": {"notes": ["Without the coupling, neither edge is a threefold level that lies clear of the other bands, so no split-off energy is given.", "The remaining notes are on the crystal's structure and ground state.", "The crystal's strongest bonds, judged by their lengths, formed layers before its relaxation, and now form a three-dimensional network."]}, "run_times": {"this_property": ["r²SCAN single point, 2 runs (11 atoms): 7 s (108 k-points) and 9 s (245 k-points) on 4 vCPUs (AMD EPYC).", "r²SCAN single point with band energies, 2 runs (11 atoms, 108 k-points): 7 s (bands at 3 k-points) and 11 s (bands at 50 k-points) on 4 vCPUs (AMD EPYC).", "r²SCAN+SOC single point with band energies (11 atoms, 108 k-points, with a search for the band edges over many further k-points): 7 s on 16 vCPUs (AMD EPYC).", "Together these used 4.1 vCPU-minutes."]}}